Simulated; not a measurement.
{"formula": "RbNaNbCl6", "space_group": "P-31c", "property": "magnetic ground state among collinear orders", "method": {"name": "r²SCAN+rVV10", "program": "dft", "known_error": "On insulators without a U in our tests, it told rightly whether a magnet has a net moment or is an antiferromagnet in 124 of 135, missed measured ordered moments by 0.4 μB on average, and gave an order to 9 of 22 that really have none. Its competing phases and elements may have used any of our builds. Put on one zero, their energies agreed within 0.13 meV per atom in nine of ten, but about one magnetic run in fifty ended in another state."}, "notes": ["The moments are spins alone, and a site's is that within a sphere whose radius is about 0.4 of its atom's shortest bond. That holds only a third to three quarters of a 4d or 5d ion's spin.", "Without a U, the gap in r²SCAN+rVV10 of a compound with moments on an open d shell can be several times too narrow."], "caution": "Some of these results are doubtful; see the notes after them.", "structure": {"cell": {"a": 6.83, "c": 13.68}, "sites": [["Rb", "2b", 0, 0, 0], ["Na", "2c", "1/3", "2/3", 0.25], ["Nb", "2d", "2/3", "1/3", 0.25], ["Cl", "12i", 0.0366, 0.3876, 0.6462]], "relaxed_in": "r²SCAN+rVV10", "starting_structure": "a calculated one from the Alexandria database"}, "values": {"magnetic_order": "ferromagnetic", "kind_of_order_is_decided_in_this_method": false, "net_moment_μB_per_formula_unit": 1.0, "magnetisation_T": 0.042, "site_moments_μB": {"Nb": 0.64}, "list_of_orders_from_another_structure_or_filling": [{"order": "parallel spins", "energy_meV_per_magnetic_atom": 0}, {"order": "spins opposed in none of the Nb–Nb pairs at 6.82 Å and half at 7.88 Å", "energy_meV_per_magnetic_atom": 0.1}, {"order": "spins opposed in half of the Nb–Nb pairs at 6.82 Å and all at 7.88 Å", "energy_meV_per_magnetic_atom": 0.1}, {"order": "spins opposed in half of the Nb–Nb pairs at 6.82 Å and none at 7.88 Å", "energy_meV_per_magnetic_atom": 0.2}, {"order": "spins opposed in all of the Nb–Nb pairs at 6.82 Å and none at 7.88 Å", "energy_meV_per_magnetic_atom": 1.2}]}, "ground_state": {"method": "r²SCAN+rVV10", "program": "dft", "energy_above_hull_meV_per_atom": 57}, "notes_on_the_results": {"notes": ["By their coarse meshes of k-points, the list's energies can be several meV off.", "The runs in the list of orders had another structure, spin state or filling of the orbitals than the ground state, so their energies don't measure the coupling of its spins.", "The magnetic order is undecided, since the lowest states are too close to rank with confidence. One of them has opposed spins and no net moment, and the values are for another.", "This is the lowest state found from 16 collinear starts. The list's distances and energies, per Nb, are from rougher runs with fewer k-points, on one structure close to the final one. With the two compared states relaxed and with the full k-points, the best other state (spins opposed in none of the pairs at 6.82 Å and all at 7.88 Å) lies 0.2 meV per Nb higher. The gap depends on the order: in r²SCAN+rVV10 and on the same k-points, another state, with opposed spins and no net moment, has a gap that is 0.08 eV wider. In the rougher runs, an opposed order at +0.1 meV per Nb has a gap in r²SCAN+rVV10 that is 0.15 eV wider than parallel spins'. The list leaves out further states, from +0.2 up.", "Parallel spins gain 122 meV per Nb on leaving the crystal's symmetry, under which the electrons share a degenerate level's orbitals equally. That comes from filling some of those orbitals rather than others, together with the distortion, and mostly from the filling if the atoms hardly move.", "A distortion to a lower symmetry strains the crystal by up to 0.6% and shifts atoms by up to 0.04 Å, which is averaged out in the structure that is given. Before that averaging, Nb has 6 Cl (2 at 2.41, 2 at 2.43 and 2 at 2.44 Å)."]}}